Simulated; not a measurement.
{"formula": "PoF4", "space_group": "I4_1/amd", "property": "electric field gradients and quadrupole couplings", "method": {"name": "r²SCAN", "program": "dft", "known_error": "In our tests on 74 crystals, 83 quadrupole couplings of various elements lay typically 10% from the measured ones, and within 25% four times in five, though small ones can be far off."}, "notes": ["The gradients are for atoms at rest. Vzz is the tensor's principal value of largest size.", "Spin–orbit coupling is left out, which can move the gradients at and beside Po. In our tests it moved some heavy elements' by next to nothing, and Bi's in Bi₂Se₃ by over half.", "We haven't compared a gradient at Po with measurement, so the known error doesn't cover it.", "The remaining notes are on the crystal's structure and ground state.", "Nearly all the compounds of Po from which the hull is built are copies of like elements' compounds, so a missing competing phase is likelier than usual.", "Without spin–orbit coupling, the gap in r²SCAN of a compound of Pb, Bi or Po can be far wider than the real one, as it is in PbTe and Bi₂Te₃.", "With spin–orbit coupling a gap in r²SCAN is usually too narrow, so it needn't be nearer the real one than the gap without."], "structure": {"origin_choice": 2, "cell": {"a": 6.955, "c": 5.887}, "sites": [["Po", "4a", 0, 0.75, 0.125], ["F", "16h", 0, 0.062, 0.1939]], "relaxed_in": "r²SCAN", "starting_structure": "a guess, made by putting other elements into another crystal's structure, with its cell estimated from like compounds, by learned potentials and a fit to DFT's volumes"}, "values": {"sites": {"Po": {"Vzz_1e21_V_per_m2": 16.3, "asymmetry": 0.0}, "F": {"Vzz_1e21_V_per_m2": 9.64, "asymmetry": 0.25, "Vzz_axis": "at 32° to its shortest bond (to Po)"}}}, "ground_state": {"method": "r²SCAN", "program": "dft", "energy_above_hull_meV_per_atom": 51, "magnetic_order": "none"}, "notes_on_the_results": {"notes": ["By Löwdin's projections, F's p orbital along the axis of Vzz holds 1.77 electrons, and the two across it 1.92 each on average. These counts move charge from anions to cations, so they compare only between sites with like neighbours, and to about 0.03 electron. In our tests an imbalance of under 0.2 electron followed the gradient poorly.", "The remaining notes are on the crystal's structure and ground state.", "The crystal lies 51 meV per atom above another structure of this formula, one built by analogy with a form of ZrF₄, in space group P2_1/c."]}, "run_times": {"this_property": ["r²SCAN single point with electric field gradients (10 atoms, 256 k-points): 16 s on 4 vCPUs (Intel Xeon).", "r²SCAN single point (10 atoms, 256 k-points): 16 s on 4 vCPUs (Intel Xeon).", "Together these used 2.1 vCPU-minutes."]}}